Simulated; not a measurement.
{"series": "Guests making the same hops into vacancies of amorphous Ta₅₀C₂₅N₂₅, in which only the guest changes", "guest": "Pt", "host": "amorphous Ta₅₀C₂₅N₂₅", "what": "One Pt atom on a site of Ta, hopping into a vacancy of that site's element beside it. A real glass needn't diffuse by vacancies, which can close up, above all when it's warm.", "method": "Plane-wave PAW DFT in our DFT code, in neutral cells at the host's own lattice, with a Gaussian smearing of 0.1 eV and no vibrational terms. r²SCAN relaxed the atoms to about 0.025 eV/Å, and ran climbing-image elastic bands to 0.06, at the one k-point (¼, ¼, ¼) and without the program's default test that a top has only one unstable direction. Its energies are single points with a search for lower electronic states, on a shifted 2×2×2 mesh, with a smooth cutoff centred on 570 eV, and are extrapolated to no smearing. PBEsol and RPBE have the same structures, scaled to the host's volume in that functional, with no relaxation or search of their own, so a very low barrier can come out negative. They start from r²SCAN's state, or for a foreign guest from V to Ni afresh, with a moment on it.", "search": "The learned potential PET-MAD-S 1.6 tried 24 random vacancies, each with up to three of its nearest like atoms. 22 stayed open at both ends of a hop with a barrier, and each took its easiest such hop. r²SCAN ran 12 of them for the host's own atom, and these are among those that it confirmed. So they aren't a fair sample of all its sites, and probably favour that atom over a guest. A guest starts from that atom's band. The potential also relaxed three bowed paths for it, and r²SCAN ran the lowest that went another way, if that was about as low. Other neighbours' hops, and the vacancy's way back round the guest, weren't tried.", "definitions": "The substitution energy is that of exchanging a host atom for the guest, with both elements as reservoirs. It and the binding count from any lower state to which the host relaxed once its atom was put back (host_settled_by_eV). A vacancy's formation energy is against its own element too. The binding is positive where the guest makes the vacancy cheaper to form. The barrier is the path's top over its start. The activation over the host's own atom is the guest's barrier, less that atom's on the same hop and less the binding. An element's reference is its crystal, relaxed in each functional: face-centred cubic Pt; body-centred cubic Ta. A rate is (kT/h) exp(−barrier/kT), with that prefactor assumed, for a guest that is already at the start. It ignores the hop back, and so is no rate of diffusion. Neighbours lie within 0.45 Å of the sum of the two covalent radii. Charges and volumes are Bader's, and are null where the program warned of unstable basins at or beside the guest, and for Be, whose charges proved erratic. Moments are Hirshfeld's, and in a host that is otherwise no magnet a small one on the cell alone may be an artefact. atoms_near lists those within 3.6 Å of the guest, by their x, y and z from it in Å. band is at the one k-point, and gives each image's distance of the guest from its start in Å, and its energy in eV. Of the other bands, an unfinished one was usually stopped as too high, so its top is no saddle, and one to no well ends under 0.05 eV below its top. band's_warnings are the program's own codes. estimated_change_at_a_relaxed_volume_eV comes from the pressures and the bulk modulus, and isn't included in any value.", "lab_check": "This sort of host hasn't been checked. In metallic glasses, changes between guests in the main method's mean activation over the host's own atom missed those in measured activation energies of diffusion by 105% of their size.", "known_errors": "Sites differ, and one guest's barriers in one host scatter by a median 60% of their mean. A missed path leaves a barrier too high. Twice as many bowed paths from another seed moved 48 barriers by a mean of 0.000 eV (0.0% of their mean size). Going from the one k-point to the mesh moved 1309 barriers of voids and vacancies by a mean of 0.05 eV (5% of their mean size), and a 3×3×3 mesh then moved 16 voids' barriers by a mean of 0.02 eV (1% of their mean size). VASP's r²SCAN, on the same structures, differed from 23 barriers by a mean of 0.005 eV (0.5% of their mean size). The test of a top's order left 13 voids' barriers unchanged, 12 of them in metallic glasses. Three more, in trial cells of nitrides, gave no comparison, as the repeat found a lower start. No larger cell was tried.", "the_host": {"cells": "3 periodic cells with no surface, chosen from four or five for a low energy and no strong Bragg peak, though so small a cell can be partly ordered or demixed. Learned potentials quenched them from the melt (NEP89, under 1 GPa, at about 800 K/ps; PET-MAD-S 1.6 at about 400 K/ps), with springs to keep hot anions from pairing. The learned PET-MAD-S 1.6 annealed each briefly and kept whichever of 370 or more local disturbances, swaps of unlike atoms among them, lowered it, and r²SCAN relaxed it to about zero stress. Such a glass can still settle further, and a deposited film can be more porous, less pure or crystalline.", "atoms_in_a_cell": {"C": 28, "N": 28, "Ta": 56}, "in_r²SCAN_without_spin": {"density_g_cm3": 13.26, "one_cell's_rough_bulk_modulus_GPa": 240, "states_at_the_Fermi_level_per_eV_and_atom": 0.29, "mean_Bader_charges_e": {"C": -1.75, "N": -1.7, "Ta": 1.73}}}, "over_the_hops": {"on_Ta_sites": {"substitution_energy_eV": {"count": 4, "mean": {"r²SCAN": 1.57, "PBEsol": 1.77, "RPBE": 1.47}, "r²SCAN's_range": [-0.01, 2.61], "r²SCAN's_standard_error": 0.56, "methods'_agreement_beyond_0.05_eV": {"on_each_member's_sign": {"agree": 3, "disagree": 0, "too_close_to_tell": 1}, "on_each_pair's_order": {"agree": 5, "disagree": 1}}}, "binding_to_the_vacancy_eV": {"count": 3, "mean": {"PBEsol": -0.45, "RPBE": -0.35}, "r²SCAN's_range": [-0.7, -0.23], "r²SCAN's_standard_error": 0.14, "methods'_agreement_beyond_0.05_eV": {"on_each_member's_sign": {"agree": 3, "disagree": 0}, "on_each_pair's_order": {"agree": 2, "disagree": 0, "too_close_to_tell": 1}}}, "barrier_eV": {"count": 4, "mean": {"r²SCAN": 0.58, "PBEsol": 0.46, "RPBE": 0.56}, "r²SCAN's_range": [0.41, 0.8], "r²SCAN's_standard_error": 0.1, "methods'_agreement_beyond_0.05_eV": {"on_each_member's_sign": {"agree": 4, "disagree": 0}, "on_each_pair's_order": {"agree": 4, "disagree": 1, "too_close_to_tell": 1}}}, "activation_over_the_host's_own_atom_eV": {"count": 3, "mean": {"PBEsol": -0.65, "RPBE": -0.46}, "r²SCAN's_range": [-0.64], "r²SCAN's_standard_error": 0.09, "methods'_agreement_beyond_0.05_eV": {"on_each_member's_sign": {"agree": 3, "disagree": 0}, "on_each_pair's_order": {"agree": 3, "disagree": 0}}}}}, "hops": [{"hop": 1, "cell": 1, "between_sites_of": "Ta", "doubts": ["Some of these results are doubtful; see the notes after them."], "barrier_eV": {"r²SCAN": 0.8, "PBEsol": 0.57, "RPBE": 0.84}, "end_over_start_eV": {"r²SCAN": 0.77, "PBEsol": 0.55, "RPBE": 0.85}, "substitution_energy_eV": {"r²SCAN": -0.01, "PBEsol": 0.2, "RPBE": 0.07}, "binding_to_the_vacancy_eV": {"r²SCAN": -0.23, "PBEsol": -0.34, "RPBE": -0.17}, "activation_over_the_host's_own_atom_eV": {"r²SCAN": -0.5, "PBEsol": -0.66, "RPBE": -0.53}, "barrier_of_the_host's_own_atom_eV": {"r²SCAN": 1.54, "PBEsol": 1.58, "RPBE": 1.54}, "vacancy's_formation_energy_with_no_guest_eV": {"r²SCAN": 2.7, "PBEsol": 3.16, "RPBE": 2.43}, "log10_of_the_hop's_rate_per_s": {"100 °C": {"r²SCAN": 2.1, "PBEsol": 5.2, "RPBE": 1.5, "spread": 3.7}, "400 °C": {"r²SCAN": 7.2, "PBEsol": 8.9, "RPBE": 6.9, "spread": 2.0}}, "in_r²SCAN": {"with_no_vacancy": {"distance_from_the_site_Å": 0.3, "neighbours": {"C": {"count": 3, "shortest_Å": 2.16, "mean_Å": 2.28}, "Ta": {"count": 10, "shortest_Å": 2.68, "mean_Å": 3.08}}, "charge_e": -0.86, "volume_Å³": 20.4, "moment_μB": 0.0}, "at_the_start": {"neighbours": {"C": {"count": 2, "shortest_Å": 2.05, "mean_Å": 2.07}, "Ta": {"count": 8, "shortest_Å": 2.76, "mean_Å": 3.08}}, "charge_e": -0.65, "volume_Å³": 23.2, "moment_μB": 0.0, "atoms_near": "C 0.32 1.96 0.53; C -0.58 -1.14 -1.65; Ta 1.12 0.83 2.38; Ta 0.23 -2.72 -0.51; C -2.63 -1.33 0.51; Ta -2.09 -0.12 2.22; Ta -0.45 0.48 -3.00; Ta -2.99 0.53 -0.65; Ta -0.46 2.90 -1.27; Ta 1.12 -2.14 2.19; Ta -1.25 2.70 1.62; N -2.10 1.70 -2.08; C 0.89 1.94 -2.75"}, "at_the_top": {"neighbours": {"C": {"count": 2, "shortest_Å": 2.04, "mean_Å": 2.23}, "N": {"count": 1, "shortest_Å": 2.27, "mean_Å": 2.27}, "Ta": {"count": 5, "shortest_Å": 2.96, "mean_Å": 3.1}}, "charge_e": -0.16, "volume_Å³": 21.9, "moment_μB": 0.0}, "moving_most_across_the_top": "the guest", "at_the_end": {"neighbours": {"C": {"count": 2, "shortest_Å": 2.04, "mean_Å": 2.24}, "N": {"count": 1, "shortest_Å": 2.15, "mean_Å": 2.15}, "Ta": {"count": 7, "shortest_Å": 3.02, "mean_Å": 3.25}}, "charge_e": -0.09, "volume_Å³": 21.3, "moment_μB": 0.0}, "jump_Å": 1.75, "neighbours_left_behind": 5, "other_atoms_that_moved_over_1_Å": [], "band": [[0.0, 0.0], [0.3, 0.1], [0.7, 0.13], [1.0, -0.02], [1.1, 0.01], [1.2, 0.46], [1.4, 0.81], [1.8, 0.78]], "band's_warnings": ["neb_end_point"], "moved_with_spin": false, "rise_in_the_cell's_pressure_from_start_to_top_GPa": -1.42, "estimated_change_at_a_relaxed_volume_eV": {"barrier": -0.02}}, "notes_on_the_results": {"doubts": ["The end lies under 0.05 eV below the top, on the band or in the single points, so the guest may fall straight back."]}}, {"hop": 2, "cell": 2, "between_sites_of": "Ta", "doubts": ["Some of these results are doubtful; see the notes after them."], "barrier_eV": {"r²SCAN": 0.41, "PBEsol": 0.41, "RPBE": 0.48}, "end_over_start_eV": {"r²SCAN": -0.63, "PBEsol": -0.51, "RPBE": -0.51}, "binding_to_the_vacancy_eV": {"PBEsol": -0.31, "RPBE": -0.2}, "activation_over_the_host's_own_atom_eV": {"PBEsol": -0.4, "RPBE": -0.22}, "barrier_of_the_host's_own_atom_eV": {"r²SCAN": 1.11, "PBEsol": 1.12, "RPBE": 0.91}, "vacancy's_formation_energy_with_no_guest_eV": {"r²SCAN": 2.4, "PBEsol": 2.93, "RPBE": 2.15}, "log10_of_the_hop's_rate_per_s": {"100 °C": {"r²SCAN": 7.3, "PBEsol": 7.3, "RPBE": 6.4, "spread": 0.9}, "400 °C": {"r²SCAN": 10.1, "PBEsol": 10.0, "RPBE": 9.6, "spread": 0.5}}, "in_r²SCAN": {"with_no_vacancy": {"distance_from_the_site_Å": 0.8, "neighbours": {"C": {"count": 1, "shortest_Å": 2.13, "mean_Å": 2.13}, "N": {"count": 1, "shortest_Å": 2.16, "mean_Å": 2.16}, "Ta": {"count": 6, "shortest_Å": 2.65, "mean_Å": 2.85}}, "charge_e": -0.45, "volume_Å³": 18.5, "moment_μB": 0.0}, "at_the_start": {"neighbours": {"C": {"count": 3, "shortest_Å": 2.12, "mean_Å": 2.16}, "Ta": {"count": 6, "shortest_Å": 2.8, "mean_Å": 3.12}}, "charge_e": -0.11, "volume_Å³": 21.4, "moment_μB": 0.0, "atoms_near": "C 0.31 1.15 -1.75; C 0.16 1.11 1.80; C 0.62 -1.62 -1.42; Ta -0.40 2.74 0.41; Ta -0.60 -0.48 -2.82; C 0.72 2.48 -1.52; N -2.76 -1.13 -0.59; Ta -1.20 -2.70 -0.77; C -0.07 -3.06 0.99; Ta -3.00 0.89 -0.89; Ta -2.11 0.75 2.36; N -2.43 -1.21 2.01; Ta 1.08 -0.03 3.29"}, "at_the_top": {"neighbours": {"C": {"count": 2, "shortest_Å": 2.08, "mean_Å": 2.22}, "Ta": {"count": 6, "shortest_Å": 2.75, "mean_Å": 3.18}}, "charge_e": -0.04, "volume_Å³": 21.5, "moment_μB": 0.0, "atoms_near": "C -0.92 1.43 1.20; C -0.28 -1.24 -1.99; C 1.98 -1.69 0.33; C -1.10 1.56 -1.93; Ta 0.14 0.37 2.72; Ta 0.44 -2.30 1.77; C -1.01 -2.75 0.40; Ta 0.81 -2.80 -1.11; Ta -1.42 2.99 -0.23; C 2.35 0.41 -2.31; C -0.17 2.66 -2.12; Ta -2.07 -2.38 -1.37; Ta 2.91 -0.56 1.88"}, "moving_most_across_the_top": "the guest", "at_the_end": {"neighbours": {"C": {"count": 2, "shortest_Å": 2.18, "mean_Å": 2.25}, "Ta": {"count": 6, "shortest_Å": 2.83, "mean_Å": 2.99}}, "charge_e": -0.39, "volume_Å³": 21.4, "moment_μB": 0.0}, "jump_Å": 2.09, "neighbours_left_behind": 6, "other_atoms_that_moved_over_1_Å": [], "band": [[0.0, 0.0], [0.1, 0.04], [0.4, 0.13], [1.2, 0.38], [1.8, 0.01], [2.0, -0.17], [2.1, -0.22], [2.1, -0.54], [2.1, -0.54], [2.1, -0.62]], "other_bands'_tops_eV": ["0.42"], "moved_with_spin": false, "rise_in_the_cell's_pressure_from_start_to_top_GPa": -1.0, "estimated_change_at_a_relaxed_volume_eV": {"barrier": 0.01}}, "notes_on_the_results": {"doubts": ["At the end, the guest lies over 1 Å from its place in the hop of the host's own atom."]}}, {"hop": 3, "cell": 2, "between_sites_of": "Ta", "no_binding": "The guest's places with and without the vacancy are 1.4 Å apart, so the difference between two sites might count as binding.", "barrier_eV": {"r²SCAN": 0.68, "PBEsol": 0.67, "RPBE": 0.63}, "end_over_start_eV": {"r²SCAN": 0.38, "PBEsol": 0.44, "RPBE": 0.39}, "substitution_energy_eV": {"r²SCAN": 1.86, "PBEsol": 1.91, "RPBE": 1.76}, "barrier_of_the_host's_own_atom_eV": {"r²SCAN": 0.99, "PBEsol": 0.83, "RPBE": 0.94}, "vacancy's_formation_energy_with_no_guest_eV": {"r²SCAN": 2.45, "PBEsol": 3.0, "RPBE": 2.22}, "log10_of_the_hop's_rate_per_s": {"100 °C": {"r²SCAN": 3.7, "PBEsol": 3.9, "RPBE": 4.4, "spread": 0.7}, "400 °C": {"r²SCAN": 8.1, "PBEsol": 8.2, "RPBE": 8.4, "spread": 0.3}}, "in_r²SCAN": {"with_no_vacancy": {"distance_from_the_site_Å": 0.7, "neighbours": {"C": {"count": 2, "shortest_Å": 2.15, "mean_Å": 2.25}, "N": {"count": 1, "shortest_Å": 2.18, "mean_Å": 2.18}, "Ta": {"count": 8, "shortest_Å": 2.75, "mean_Å": 2.92}}, "charge_e": -0.55, "volume_Å³": 18.8, "moment_μB": 0.0}, "at_the_start": {"neighbours": {"C": {"count": 3, "shortest_Å": 2.05, "mean_Å": 2.17}, "N": {"count": 1, "shortest_Å": 2.15, "mean_Å": 2.15}, "Ta": {"count": 7, "shortest_Å": 2.87, "mean_Å": 3.11}}, "charge_e": 0.12, "volume_Å³": 18.7, "moment_μB": 0.0}, "at_the_top": {"neighbours": {"C": {"count": 3, "shortest_Å": 2.12, "mean_Å": 2.3}, "N": {"count": 1, "shortest_Å": 2.31, "mean_Å": 2.31}, "Ta": {"count": 5, "shortest_Å": 2.67, "mean_Å": 2.98}}, "charge_e": -0.06, "volume_Å³": 18.6, "moment_μB": 0.0, "atoms_near": "C -1.12 -0.84 1.60; N 1.57 -0.82 1.48; C -0.77 2.19 -0.56; C -0.96 -1.65 -1.44; Ta -1.61 0.76 -1.98; C 2.12 -0.71 -1.70; Ta 2.86 0.23 0.10; Ta 1.17 1.16 -2.43; Ta -2.31 -1.84 0.13; N -3.16 0.08 -0.55; C -2.51 -0.47 2.02; C 2.25 1.79 1.68; Ta -1.19 0.71 3.18; Ta 0.18 -1.90 2.97; N -0.68 2.54 2.44"}, "moving_most_across_the_top": "the guest", "at_the_end": {"neighbours": {"C": {"count": 2, "shortest_Å": 2.08, "mean_Å": 2.1}, "N": {"count": 1, "shortest_Å": 2.31, "mean_Å": 2.31}, "Ta": {"count": 6, "shortest_Å": 2.77, "mean_Å": 3.06}}, "charge_e": -0.09, "volume_Å³": 18.7, "moment_μB": 0.0}, "jump_Å": 1.26, "neighbours_left_behind": 5, "other_atoms_that_moved_over_1_Å": [], "band": [[0.0, 0.0], [0.2, 0.11], [0.5, 0.47], [0.7, 0.67], [1.0, 0.55], [1.1], [1.3, 0.39]], "moved_with_spin": false, "rise_in_the_cell's_pressure_from_start_to_top_GPa": -0.08, "estimated_change_at_a_relaxed_volume_eV": {"barrier": 0.0}}}, {"hop": 4, "cell": 3, "between_sites_of": "Ta", "barrier_eV": {"r²SCAN": 0.42, "PBEsol": 0.2, "RPBE": 0.3}, "end_over_start_eV": {"r²SCAN": -1.66, "PBEsol": -1.84, "RPBE": -1.68}, "substitution_energy_eV": {"r²SCAN": 2.61, "PBEsol": 2.82, "RPBE": 2.39}, "binding_to_the_vacancy_eV": {"r²SCAN": -0.7, "PBEsol": -0.7, "RPBE": -0.68}, "activation_over_the_host's_own_atom_eV": {"r²SCAN": -0.64, "PBEsol": -0.89, "RPBE": -0.63}, "barrier_of_the_host's_own_atom_eV": {"r²SCAN": 1.76, "PBEsol": 1.78, "RPBE": 1.61}, "vacancy's_formation_energy_with_no_guest_eV": {"PBEsol": 3.62, "RPBE": 2.88}, "log10_of_the_hop's_rate_per_s": {"100 °C": {"r²SCAN": 7.2, "PBEsol": 10.2, "RPBE": 8.9, "spread": 3.0}, "400 °C": {"r²SCAN": 10.0, "PBEsol": 11.7, "RPBE": 10.9, "spread": 1.7}}, "in_r²SCAN": {"with_no_vacancy": {"distance_from_the_site_Å": 0.9, "neighbours": {"N": {"count": 2, "shortest_Å": 2.01, "mean_Å": 2.02}, "Ta": {"count": 7, "shortest_Å": 2.65, "mean_Å": 2.97}}, "charge_e": -0.25, "volume_Å³": 19.5, "moment_μB": 0.0}, "at_the_start": {"neighbours": {"N": {"count": 3, "shortest_Å": 2.01, "mean_Å": 2.19}, "Ta": {"count": 5, "shortest_Å": 2.58, "mean_Å": 2.93}}, "charge_e": -0.01, "volume_Å³": 18.9, "moment_μB": 0.0, "atoms_near": "N 1.20 -0.82 1.39; N -1.01 1.33 -1.23; N 0.87 -1.95 -1.24; Ta -0.98 2.26 0.78; N -1.57 -2.00 0.80; Ta 1.09 1.85 -1.68; Ta 2.64 -0.77 -0.04; C -2.03 0.89 1.92; Ta -0.93 -2.98 -0.88; C 2.63 0.44 -1.88; Ta -1.56 0.21 -2.95; N -2.60 -1.37 -1.63; N 0.82 3.30 0.01"}, "at_the_top": {"neighbours": {"C": {"count": 1, "shortest_Å": 2.13, "mean_Å": 2.13}, "N": {"count": 3, "shortest_Å": 1.98, "mean_Å": 2.23}, "Ta": {"count": 6, "shortest_Å": 2.57, "mean_Å": 3.22}}, "charge_e": 0.16, "volume_Å³": 19.9, "moment_μB": 0.0}, "moving_most_across_the_top": "the guest", "at_the_end": {"neighbours": {"C": {"count": 2, "shortest_Å": 2.06, "mean_Å": 2.12}, "N": {"count": 1, "shortest_Å": 2.25, "mean_Å": 2.25}, "Ta": {"count": 8, "shortest_Å": 2.73, "mean_Å": 3.0}}, "volume_Å³": 19.4, "moment_μB": 0.0}, "jump_Å": 2.91, "neighbours_left_behind": 6, "other_atoms_that_moved_over_1_Å": [], "band": [[0.0, 0.0], [0.2, 0.04], [0.5, 0.22], [0.8, 0.42], [1.3, -0.13], [1.6, -0.69], [2.0, -1.19], [2.2, -1.33], [2.5, -1.46], [2.8, -1.71], [2.9, -1.75]], "other_bands'_tops_eV": ["0.42"], "moved_with_spin": false, "rise_in_the_cell's_pressure_from_start_to_top_GPa": -0.16, "estimated_change_at_a_relaxed_volume_eV": {"barrier": 0.0}}}], "run_times": ["r²SCAN relaxations and elastic bands in our DFT code, for a hop into a vacancy, 4 runs (111 atoms): 32 to 45 s each on one H200.", "searches for lower electronic states, and single points in r²SCAN, PBEsol and RPBE, in our DFT code, 7 runs (111 to 112 atoms): 1,654 to 5,804 s each on 16 vCPUs (AMD EPYC, Intel Xeon).", "a search for paths on the learned potential PET-MAD-S 1.6, 4 runs (111 atoms): 454 to 630 s each on 4 vCPUs (AMD EPYC, Intel Xeon).", "r²SCAN relaxations and elastic bands in our DFT code, for a hop into a vacancy, 4 runs (111 atoms): 40 to 80 s each on one H100.", "searches for lower electronic states, and single points in r²SCAN, PBEsol and RPBE, in our DFT code, 8 runs (111 to 112 atoms): 43 to 149 s each on one H100.", "r²SCAN relaxations in our DFT code, of a guest on the host's site, 4 runs (112 atoms): 632 to 959 s each on 8 vCPUs (AMD EPYC, Intel Xeon).", "r²SCAN relaxation of an element's crystal in our DFT code, 2 runs (1 atoms): 10 to 21 s each on 8 vCPUs (AMD EPYC).", "PBEsol relaxation of an element's crystal in our DFT code, 2 runs (1 atoms): 7 to 16 s each on 8 vCPUs (AMD EPYC).", "RPBE relaxation of an element's crystal in our DFT code, 2 runs (1 atoms): 7 to 20 s each on 8 vCPUs (AMD EPYC)."]}